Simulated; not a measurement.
{"formula": "Ca2Sc4Bi3O2", "space_group": "I4/mmm", "property": "relaxed structure and formation energy", "method": {"name": "r²SCAN", "program": "dft", "known_error": "On compounds other than oxides and halides in our tests, it missed measured formation enthalpies by 0.06 eV per atom and volumes by 1.6% on average. Its competing phases and elements may have used any of our builds. Put on one zero, their energies agreed within 0.13 meV per atom in nine of ten, but about one magnetic run in fifty ended in another state."}, "notes": ["A learned potential took the relaxation's first steps, and DFT finished it. No distortion of lower symmetry was looked for, except any that an order of spins or orbitals brings, so the crystal may be unstable against one.", "The values with spin–orbit coupling rest on a further run, with no atom moved and the spins started along c. All the others leave it out. In our tests on four compounds of Pb, formation energies lay 0.12 eV per atom below measured enthalpies on average without the coupling, and 0.03 below with it.", "The hull is built from a list of measured and predicted phases of these elements, in the same method. Most of those were relaxed by a learned potential and then loosely by DFT, which in a few left the potential's cell as it was.", "In our tests the cohesive energies of 22 transition metals missed by 0.4 eV per atom on average, and a compound carries its elements' errors in proportion.", "Without spin–orbit coupling, which lowers free atoms of Tl, Pb, Bi and Po, the cohesive energy is too high.", "The states at the Fermi level are averaged over about 0.1 eV.", "A label such as Bi1 counts that element's sites, in the structure's order.", "The formation energy is relative to fcc Ca, hcp Sc (ferromagnetic in r²SCAN, unlike the real metal; the moments lower that metal by about 40 meV per Sc atom), rhombohedral Bi and O₂ molecules.", "Our list of phases has no other structure of this formula, so none was compared."], "caution": "Some of these results are doubtful; see the notes after them.", "structure": {"cell": {"a": 4.429, "c": 24.913}, "sites": [["Ca", "4e", 0, 0, 0.308], ["Sc", "8g", 0, 0.5, 0.0827], ["Bi", "2a", 0, 0, 0], ["Bi", "4e", 0, 0, 0.1736], ["O", "4e", 0, 0, 0.4077]], "relaxed_in": "r²SCAN", "before_relaxation": {"source": "a calculated one from the Alexandria database", "space_group": "I4/mmm", "cell": {"a": 4.454, "c": 25.076}, "sites": [["Ca", "4e", 0, 0, 0.3079], ["Sc", "8g", 0, 0.5, 0.0828], ["Bi", "2a", 0, 0, 0], ["Bi", "4e", 0, 0, 0.1736], ["O", "4e", 0, 0, 0.4082]]}}, "values": {"formation_energy_eV_per_atom": -1.715, "energy_above_hull_meV_per_atom": 59, "cohesive_energy_eV_per_atom": 4.7, "band_gap_eV": 0.0, "states_at_fermi_level_per_eV_per_atom": 0.33, "unenhanced_sommerfeld_coefficient_mJ_per_K2_per_mol_of_atoms": 0.78, "density_g_per_cm3": 6.24, "volume_Å3_per_atom": 22.21, "magnetic_order": "antiferromagnetic", "kind_of_order_is_decided_in_this_method": true, "net_moment_μB_per_formula_unit": 0.0, "formation_energy_with_spin_orbit_eV_per_atom": -1.693, "band_gap_with_spin_orbit_eV": 0.0, "states_at_fermi_level_with_spin_orbit_per_eV_per_atom": 0.33, "dimensions_of_bonding": 3, "is_polar": false, "nearest_neighbours_Å": {"Sc–O": 2.23, "Ca–O": 2.49, "Sc–Bi": 3.02, "Ca–Bi": 3.17}, "neighbours": {"Ca": "1 O at 2.49 Å and 5 Bi (4 at 3.17 and 1 at 3.35 Å)", "Sc": "2 O at 2.23 Å (168° apart), 4 Bi (2 at 3.02 and 2 at 3.17 Å) and 4 Sc at 3.13 Å", "Bi1": "8 Sc at 3.02 Å [distorted cube]", "Bi2": "5 Ca (4 at 3.17 and 1 at 3.35 Å) and 4 Sc at 3.17 Å", "O": "4 Sc at 2.23 Å and 1 Ca at 2.49 Å [OSc₄Ca square pyramid]"}, "shortest_distances_of_other_pairs_Å": {"Ca–Sc": 3.51}, "lowest_mixture_of_other_formulas": [{"formula": "Sc5Bi3", "space_group": "Pnma", "share_of_atoms": 0.315, "formation_energy_eV_per_atom": -0.711, "structure_is_from": "the Materials Project"}, {"formula": "Sc2O3", "space_group": "Ia-3", "share_of_atoms": 0.303, "formation_energy_eV_per_atom": -3.857, "structure_is_from": "the Materials Project"}, {"formula": "Ca5Bi3", "space_group": "Pnma", "share_of_atoms": 0.291, "formation_energy_eV_per_atom": -1.042, "structure_is_from": "the Materials Project"}, {"formula": "ScBi", "space_group": "P6_3/mmc", "share_of_atoms": 0.091, "formation_energy_eV_per_atom": -0.85, "structure_is_from": "our own calculations"}], "energy_above_that_mixture_meV_per_atom": 59}, "notes_on_the_results": {"notes": ["Only some starts reach its moments, and DFT often gives such a metal moments that the real one lacks, so this one's may not be real."]}, "run_times": {"relaxation_and_ground_state": ["The learned potential PET-MAD, first guess at the structure, which DFT may not use (11 atoms): 15 s on 4 vCPUs (AMD EPYC).", "r²SCAN single point, 9 runs (11 atoms): from 10 s (128 k-points, light settings) to 34 s (128 k-points, spin-polarised, light settings) on 4 vCPUs (AMD EPYC), summing to 3.0 min.", "r²SCAN single point, 10 runs (spin-polarised): from 9 s (22 atoms, 64 k-points, light settings) to 20 s (11 atoms, 400 k-points) on 16 vCPUs (AMD EPYC), summing to 2.0 min.", "r²SCAN relaxation (11 atoms, 144 k-points, spin-polarised, 5 steps): 16 s on 16 vCPUs (AMD EPYC).", "r²SCAN single point with band energies (11 atoms, 400 k-points, bands at 127 k-points, spin-polarised): 46 s on 16 vCPUs (AMD EPYC).", "r²SCAN single point with density of states (11 atoms, 147 k-points, 1,176-point k-mesh for the density of states, spin-polarised): 25 s on 16 vCPUs (AMD EPYC).", "r²SCAN+SOC single point with density of states (11 atoms, 147 k-points, 1,176-point k-mesh for the density of states): 45 s on 16 vCPUs (AMD EPYC).", "Together these used 80 vCPU-minutes."]}}